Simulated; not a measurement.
{"formula": "KNaRhF6", "space_group": "P312", "property": "refractive index and optical absorption", "method": {"name": "r²SCAN by independent particles, moved to HSE06's gap, without excitons, local fields, phonons or spin–orbit coupling", "program": "dft", "known_error": "We have no test on magnets, and in our tests on 54 other crystals with direct gaps over 1.2 eV, it missed the refractive index measured below the gap by 3% on average."}, "notes": ["The onsets share the error of HSE06's gap. In our one test on a magnet of a 4d or 5d metal HSE06's gap was about 2 eV wider than the measured one, and in 44 magnetic insulators of 3d metals it missed by 0.7 eV on average.", "The remaining notes are on the crystal's structure and ground state.", "r²SCAN can choose the wrong magnetic order, or give one to a crystal that really has none."], "caution": "Some of these results are doubtful; see the notes after them.", "structure": {"cell": {"a": 5.635, "c": 5.483}, "sites": [["K", "1a", 0, 0, 0], ["Na", "1d", "1/3", "2/3", 0.5], ["Rh", "1f", "2/3", "1/3", 0.5], ["F", "6l", 0.3892, 0.0492, 0.6984]], "relaxed_in": "r²SCAN", "starting_structure": "a calculated one from the Alexandria database"}, "values": {"refractive_index_at_long_wavelengths": 1.51, "electronic_permittivity": 2.27, "refractive_index_at_589_nm": 1.54, "refractive_index_at_589_nm_by_polarisation": {"across c": 1.55, "along c": 1.51}, "birefringence_at_long_wavelengths": 0.024, "birefringence_at_589_nm": 0.041, "abbe_number": null, "onset_of_direct_absorption_at_1_per_μm_eV": 2.44, "onset_above_band_gap_eV": 0.02, "onset_of_direct_absorption_at_10_per_μm_eV": 5.22, "direct_absorption_at_589_nm_per_μm": 0, "efficiency_of_an_ideal_solar_cell_0.5_μm_thick_by_direct_absorption_percent": 3.8}, "ground_state": {"method": "r²SCAN", "program": "dft", "energy_above_hull_meV_per_atom": 21, "magnetic_order": "antiferromagnetic", "kind_of_order_is_decided_in_this_method": false}, "notes_on_the_results": {"notes": ["Every transition is moved up by 1.87 eV, which makes the least direct gap 2.42 eV, as in HSE06. That is also its band gap.", "The transition across r²SCAN's least direct gap is forbidden or nearly so: its Kane energy 2|p|²/m is under 0.01 eV. No transition at that point up to 3.0 eV higher has a mean Kane energy of 1 eV.", "Some polarisation reaches 1 per μm at 2.43 eV, but from 2.91 to 3.50 eV none does, and only at 3.53 eV do they all. By axis, it is first reached at 2.44 eV across c and 3.50 eV along c. In between, the strongest absorption falls back to 0.00 per μm, at 3.04 eV.", "Up to 9 eV, the mean ε₂, smoothed by 0.1 eV, has peaks of 3.3 at 5.3 eV, 0.30 at 6.5 eV and 4.6 at 8.0 eV.", "The mean index doesn't rise from 656 nm to 486, where it is 1.53 and 1.50, so it has no Abbe number.", "Sunlight (AM1.5G) offers 7.2 mA/cm² above the band gap of 2.42 eV, of which a film 500 nm thick on a mirror, with no reflection at its front, absorbs 2.0. With only the radiative loss of a perfect absorber with that gap, a film's efficiency would be 3.8%. That is as uncertain as the absorption near the edge.", "The shift exceeds the gap that it corrects, so the strength of the absorption near the edge is uncertain. Where that absorption is strong, the index is uncertain too, even at long wavelengths. In a magnet one shift for all transitions is crude, and those within an ion's own shell, which colour many such crystals, are missing.", "The order of its spins splits polarisations that the given structure makes alike, so the spread of the onsets is unsure, and the birefringence may owe something to that order.", "A weaker band lies below the main absorption, and the onset at 1 per μm may be either's.", "The remaining notes are on the crystal's structure and ground state.", "The magnetic order is undecided, since the lowest states are too close to rank with confidence.", "The gap depends on the order: in r²SCAN and on the same k-points, another state, with a net moment of 1.0 μB per formula unit, has a gap that is 0.11 eV narrower.", "Without a U, the gap in r²SCAN of a compound with moments on an open d shell can be several times too narrow.", "The ground state leaves out spin–orbit coupling, which is strong on Rh, and can change or remove the moments, and with them the order and any gap."]}, "run_times": {"this_property": ["HSE06 single point with band energies (18 atoms, 30 k-points, bands at 4 k-points, spin-polarised): 71 s on 16 vCPUs (AMD EPYC).", "r²SCAN single point with independent-particle optics (18 atoms, 192 k-points, 149 bands, k·p interpolation between the k-points, spin-polarised): 1.9 min on 16 vCPUs (Intel Xeon).", "r²SCAN single point with independent-particle optics (18 atoms, 192 k-points, 1 k-point for the optics, 35 empty bands, spin-polarised): 36 s on 16 vCPUs (AMD EPYC).", "Together these used 59 vCPU-minutes."]}}